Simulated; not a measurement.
{"title": "A matched pair for the selective deposition of Ru: Ru(cymene)(chd), with no inhibitor, on Ru(0001) and on hydroxylated Si₃N₄", "precursor": "Ru(cymene)(chd) [(1,3-cyclohexadiene)(p-cymene)ruthenium]", "co-reactant": "H₂ [hydrogen]", "series": ["Selective deposition: each precursor, with no inhibitor, on two surfaces. The first is bare Ru(0001), and the second is β-Si₃N₄(0001) with 6.0 OH and 6.0 NH per nm²", "Selective deposition: Ru(cymene)(chd) [(1,3-cyclohexadiene)(p-cymene)ruthenium], with no inhibitor, on two surfaces. The first is bare Ru(0001), and the second is each member in turn"], "method": "Plane-wave PAW DFT, on periodic slabs. Learned potentials quenched any glass and proposed the poses and paths, and r²SCAN+rVV10 refined the lowest, so it gives the structures, bond lengths and charges. The other functionals' energies are single points on those structures, with hybrids only where the slab has a gap. A lower pose or path may exist, and only a few sorts of first reaction were searched.", "known_errors": "Such calculations failed our test of whether they predict a measured selectivity. A kinetic rule, which we fixed beforehand, turned their energies into a call of growth on one surface, on the other, or with no selectivity. It was right for 22 of 50 published cases (44%), where always saying “no selectivity” is right for 25. Of the 25 selective cases it got 6 and had 3 backwards, and it called 9 of the other 25 selective. Where all the functionals agreed it was right for 19 of 38. On 24 further cases it got 11, as does that same guess. This tests the slabs, the energies and that rule together, and says nothing of any one energy's accuracy. The simpler comparisons of rates that are given here weren't tested themselves, and neither they nor the methods' agreement should be read as a forecast of whether or where a film grows. Each surface is one small, ideal patch, which is taken to stay as it is. A rate is that of the most reactive site that was found, however scarce, so a face with few such sites can seem as reactive as one with many. Steps, grain boundaries, dirt, later reactions, the precursor's decomposition in the gas and the growth of nuclei are left out, so a ratio of first steps' rates isn't a film's selectivity. This method's transition states missed our check against measurements: r²SCAN+rVV10 put 18 of 19, mostly of small molecules on silicon and metals, lower against the gas than experiments do, and was off by 0.38 eV on average (76% of their mean size, or 3.7 decades in a rate at 250 °C), and rev-vdW-DF2 by 0.30 eV (59%). A second check judged r²SCAN+rVV10's mean errors by pass marks that we fixed beforehand. Its measurements are mostly of small molecules, and its desorptions mostly of weakly bound ones, near 200 K. The 55 free-energy barriers to desorption from metals were 22% off, mostly too high, which passes, but is no better than guessing one value for all (rev-vdW-DF2 was 30% off, mostly too low, and misses). Without Au and Ag r²SCAN+rVV10's error is 32%, which would miss. The 31 on bare oxides and graphite were 18% off, which passes (rev-vdW-DF2 was 29% off, and misses). The 20 prefactors of desorption were 1.5 decades off, mostly too high, which only just passes, but is no better than guessing one value for all. The 16 free-energy barriers to a first reaction on metals were 26% off, mostly too low, which misses (rev-vdW-DF2 was 26% off, mostly too low, and misses). The 14 free-energy barriers to a layer's decomposition on metals were 51% off, mostly too high, which misses, and is no better than guessing one value for all (rev-vdW-DF2 was 50% off, and misses). The worst was four times too high, in a perfect layer that left its fragments no free site, and 3 more layers gave no value. The 10 chances that a precursor reacts at a collision were 4.2 decades off, too high in 8, which misses, and is no better than guessing one value for all (rev-vdW-DF2 was 4.0 decades off, too high in 8, and misses). About half of those references are our estimates from the dose that saturates a face, whereas the calculation is for its best site. The 12 chances that H₂ or CH₄ reacts at a collision with a metal were 1.6 decades off, too high in 12, which passes (rev-vdW-DF2 was 1.0 decades off, too high in 10, and passes). The 43 full layers' densities were 27% off, which misses. On metals the outcome was right for 42 of 43 molecules that react on heating, and 18 of 27 that leave whole, which misses. Another 5 of its slowest cases hadn't ended. No rate was checked for a precursor of Mo, Ru or Hf, on a native oxide, or for any precursor on a layer. The hydroxylated Si₃N₄ slab isn't in its lowest form. The values here count from the slab as it was prepared, unless they say otherwise.", "definitions": "Energies are electronic ones, in eV, with no zero-point term. A binding energy, a top and a reaction energy count from the surface and the molecule apart, and are negative where they lie lower. A reaction's top is its highest saddle, or what stands in for one, and its products may lie higher still. Its barrier is that top above the whole molecule's bound state, as it's given. No barrier was searched between that state and the gas or a path's start, so the desorption barrier is taken as the binding's size. A reaction's values are those of the site where its path was followed, and its product may lie lower at another. A table of the fastest reaction's rates takes each method's own fastest at each temperature. A star marks what is bound to the surface, and ·H a molecule or ligand that has taken up a hydrogen.", "rates": {"about": "Rates are by transition-state theory, from each named method's energies on r²SCAN+rVV10's structures, with a value for each temperature. The spread is the range of the methods' logarithms. rev-vdW-DF2 and optB88-vdW are close kin, so their agreement shows little. Gases are ideal, with their translation, rigid rotation, symmetry number and spin. Calculated vibrations are r²SCAN+rVV10's harmonic ones, of the whole molecule and of the surface's light atoms that it engages. A small imaginary one counts as real, and any under 50 cm⁻¹ is raised to that. Estimated vibrations come from a rule of ours, which turns a gas's rigid motions into soft vibrations and is fitted to calculated ones, so their prefactors are only typical ones. On 919 calculated states, most of them outside that fit, it misses the free energy's thermal part by 12% on average (about 13-fold in a rate at 280 °C), and by far more with bulky ligands, so it's shifted to match a like calculated state where there is one. Where H₂ meets a precursor's fragment, the estimate for a top or an added product is instead the median of the like calculated ones, which misses those by 7% on average. Every site is taken to cover 0.2 nm², to match the calculated one, to ignore its neighbours and to trap each molecule that strikes it while it's empty. Desorption follows from that by detailed balance. “At once” marks a constant over kT/h, about 10¹³ s⁻¹, where this theory fails and no spread is given. A reaction's rate is how fast an unreacted site is converted for good, if that were its only reaction. A product can fall back until its by-product leaves, or until a further step uses it up, which is assumed to take a second. Only the time that a site spends unreacted is counted, so a rate can exceed that step's. An H atom that splits off an arriving molecule on a metal is assumed not to return. The rate includes the wait for a molecule, so it can't exceed the collisions, and methods that all reach that limit may still differ on the barrier. Tunnelling, other conformers and a weakly bound molecule's free gliding are left out, so the spread isn't the whole error. These are single steps on an ideal face, and not rates of growth.", "celsius": [150, 250, 350], "pressures_Pa": {"precursor": 10, "co-reactant": 100}}, "surfaces": {"Ru(0001)": {"is": "bare Ru(0001)", "work_function_eV": {"r²SCAN+rVV10": 5.15}}, "hydroxylated Si₃N₄": {"is": "β-Si₃N₄(0001) with 6.0 OH and 6.0 NH per nm²", "note": "The crystal's own narrow channels run straight through the slab, to its held back. Its lowest empty level lies at its back.", "slab's_band_edges_from_the_vacuum_eV": {"r²SCAN+rVV10": {"highest_filled": -6.61, "lowest_empty": -1.92}, "HSE06-D3(BJ)": {"highest_filled": -7.25, "lowest_empty": -2.17}}}}, "co_reactant_on_the_clean_surface": {"Ru(0001)": {"cell": "1.01 nm², 64 atoms before the gas, 3×3 k-points and 510 eV", "doubts": ["Some of these results are doubtful; see the notes after them."], "whole_molecule": {"shortest_distances_Å": {"its H to the face's Ru": 1.7}, "its_most_stretched_bond": "H–H, by 28%", "bader_charge_of_the_bound_molecule_e": -0.07, "binding_energy_eV": {"r²SCAN+rVV10": -0.68, "rev-vdW-DF2": -0.51, "optB88-vdW": -0.43, "spread": "0.25 eV (37%)"}, "vibrations": "calculated", "desorption": {"log10_prefactor_per_second_at_250_C": 14.7, "log10_rate_constant_per_second": {"r²SCAN+rVV10": [7.1, 8.5, 9.5], "rev-vdW-DF2": [9.1, 10.2, 10.9], "optB88-vdW": [10.1, 11.0, 11.6], "spread": [3.0, 2.5, 2.1]}}}, "fastest_reaction_by_r²SCAN+rVV10_at_250_C": {"equation": "H₂ → H* + H*", "doubts": ["Some of these results are doubtful; see the notes after them."], "sort": "scission of its H–H bond", "lengths_at_its_top_Å": {"H–H, parting": 1.17}, "bader_charge_of_the_gas's_atoms_at_its_end_e": -0.56, "barrier_eV": {"r²SCAN+rVV10": 0.02, "rev-vdW-DF2": 0.03, "optB88-vdW": 0.04, "spread": "0.02 eV"}, "top_eV": {"r²SCAN+rVV10": -0.66, "rev-vdW-DF2": -0.48, "optB88-vdW": -0.38, "spread": "0.28 eV (42%)"}, "reaction_energy_eV": {"r²SCAN+rVV10": -1.38, "rev-vdW-DF2": -1.17, "optB88-vdW": -1.04, "spread": "0.34 eV (25%)"}, "vibrations": "calculated", "notes_on_the_results": {"doubts": ["By r²SCAN+rVV10 at 250 °C its H could return within a second, so its rate holds only if that H is carried off."]}}, "log10_rate_of_the_fastest_reaction_per_site_per_second": {"r²SCAN+rVV10": [6.3, 6.2, 6.2], "rev-vdW-DF2": [6.3, 6.2, 6.2], "optB88-vdW": [6.3, 6.2, 6.2], "spread": [0.0, 0.0, 0.0]}, "notes_on_the_results": {"doubts": ["The bound molecule has a bond far longer than in the gas (H–H, by 28%), so it's only loosely called whole."]}}}, "co_reactant_on_what_the_precursor_leaves_at_250_C": {"hydroxylated Si₃N₄": {"the_fragment": "It's the product of O–H* + Ru(cymene)(chd) → O–Ru(cymene)(chd·H)*. The fragment is taken as given. By r²SCAN+rVV10 at 250 °C and 10 Pa it forms at 10^-8.8 s⁻¹ for each site, and falls back at 10^4.8 s⁻¹. ·H₂ marks a ligand that has taken up two hydrogens. An atom that is called the face's may be the fragment's.", "cell": "1.50 nm², 189 atoms before the gas, 1×1 k-points and 540 eV", "whole_molecule": {"shortest_distances_Å": {"its H to the face's O": 2.59}, "bader_charge_of_the_bound_molecule_e": 0.0, "binding_energy_eV": {"r²SCAN+rVV10": -0.09, "rev-vdW-DF2": -0.09, "optB88-vdW": -0.13, "HSE06-D3(BJ)": -0.11, "ωB97M-V": -0.11, "spread": "0.04 eV"}, "vibrations": "calculated", "desorption": {"log10_rate_constant_per_second": {"r²SCAN+rVV10": ["at once", "at once", "at once"], "rev-vdW-DF2": ["at once", "at once", "at once"], "optB88-vdW": [12.8, 12.9, 12.9], "HSE06-D3(BJ)": [12.9, 13.0, 13.0], "ωB97M-V": [12.9, 13.0, 13.0]}}}, "fastest_reaction_by_r²SCAN+rVV10_at_250_C": {"equation": "Ru(cymene)(chd·H)* + H₂ → RuH(cymene)* + chd·H₂", "doubts": ["Some of these results are doubtful; see the notes after them."], "sort": "transfer of its hydrogen to the fragment's chd·H", "lengths_at_its_top_Å": {"H–H, parting": 0.75, "H–C, forming": 2.78, "Ru–H, forming": 2.94}, "barrier_eV": {"r²SCAN+rVV10": 0.66, "rev-vdW-DF2": 0.69, "optB88-vdW": 0.66, "HSE06-D3(BJ)": 0.56, "ωB97M-V": 0.66, "spread": "0.13 eV (20%)"}, "top_eV": {"r²SCAN+rVV10": 0.57, "rev-vdW-DF2": 0.6, "optB88-vdW": 0.53, "HSE06-D3(BJ)": 0.45, "ωB97M-V": 0.55, "spread": "0.15 eV (26%)"}, "reaction_energy_with_the_by_product_in_the_gas_eV": {"r²SCAN+rVV10": 0.19, "rev-vdW-DF2": 0.18, "optB88-vdW": 0.31, "HSE06-D3(BJ)": -0.06, "ωB97M-V": 0.12, "spread": "0.37 eV (195%)"}, "the_same_with_the_product_settled_to_a_lower_form_which_the_rates_do_not_use_eV": {"r²SCAN+rVV10": -0.04, "rev-vdW-DF2": -0.02, "optB88-vdW": 0.09, "HSE06-D3(BJ)": -0.26, "ωB97M-V": -0.13, "spread": "0.35 eV"}, "desorption_barrier_of_the_by_product_eV": {"r²SCAN+rVV10": 0.5, "rev-vdW-DF2": 0.39, "optB88-vdW": 0.57, "HSE06-D3(BJ)": 0.48, "ωB97M-V": 0.53, "spread": "0.18 eV (36%)"}, "vibrations": "calculated", "log10_prefactor_per_second_at_250_C": 13.2, "notes_on_the_results": {"doubts": ["Its saddle is very loose, or another motion's."]}}, "log10_rate_of_the_fastest_reaction_per_site_per_second": {"r²SCAN+rVV10": [-1.5, 0.0, 1.0], "rev-vdW-DF2": [-1.8, -0.3, 0.7], "optB88-vdW": [-1.0, 0.3, 1.2], "HSE06-D3(BJ)": [0.0, 1.2, 2.0], "ωB97M-V": [-1.2, 0.2, 1.1], "spread": [1.8, 1.5, 1.3]}, "other_reactions": [{"equation": "Ru(cymene)(chd·H)* + H₂ → RuH(cymene)(chd·H)* + H*, with that H on an atom that held the fragment", "doubts": ["Some of these results are doubtful; see the notes after them."], "r²SCAN+rVV10": {"top_eV": 1.08}, "notes_on_the_results": {"doubts": ["At its path's end the fragment's metal has lost its last bond to the face, which the equation doesn't show.", "Its reaction energy is that of a lower form of the product, to which no way was calculated."]}}, {"equation": "Ru(cymene)(chd·H)* + H₂ → Ru(chd·H)(H₂)* + cymene", "doubts": ["Some of these results are doubtful; see the notes after them."], "r²SCAN+rVV10": {"top_eV": 1.43, "reaction_energy_with_the_by_product_in_the_gas_eV": 1.07}, "notes_on_the_results": {"doubts": ["Its top is a constrained structure, and no saddle."]}}]}}, "comparison": {"about": "These are calculated steps on ideal slabs, and no forecast of whether or where a film grows, even where the methods agree. A rule that we built on such steps called 22 of 50 published cases of selective deposition rightly (44%), where always saying “no selectivity” gets 25. What follows comes from the same states as the rates above. The precursor's uptake is how often an empty site gains it for at least a second. Where the bound molecule stays that long, every collision is assumed to count, less any that a calculated saddle before that state turns back. Otherwise it's the collisions times the chance of its likeliest reaction that leaves its central atom there. It has a range where a product can fall back or carry that atom off, or where the whole molecule, if it ignored its neighbours, would fill most sites but leaves within a second, as the further step that uses that state up takes a second or no time. Where r²SCAN+rVV10 has a by-product leave within that second, its calculated exit is the further step, and gives no range.", "log10_of_the_precursor's_uptake_on_Ru(0001)_over_that_on_hydroxylated Si₃N₄": {"r²SCAN+rVV10": ["14.7 to 17.1", "12.9 to 17.7", "11.7 to 18.1"], "rev-vdW-DF2": ["15.0 to 19.1", "13.2 to 19.4", "11.9 to 19.5"], "optB88-vdW": ["11.1 to 14.4", "10.0 to 15.5", "9.3 to 16.3"], "spread": [4.7, 3.9, 3.2]}, "at_250_C": "By r²SCAN+rVV10, on Ru(0001) the precursor binds by 3.4 eV and stays, and is assumed to be taken up at every collision, which is an upper limit, as any barrier on its way in is left out. On Ru(0001) its bound state already has a bond far longer than in the gas, and so is partly reacted. On hydroxylated Si₃N₄ the precursor is taken up by reacting (O–H* + Ru(cymene)(chd) → O–Ru(cymene)(chd·H)*), at under 10^-10 s⁻¹, or at about 10^-9 s⁻¹ if that product, which can fall back, is used up at once. On hydroxylated Si₃N₄ that reaction may have an easier way than the one that is given, so the rate may be too low. Its calculated uptake is at least tenfold faster on Ru(0001) by all 3 methods."}}